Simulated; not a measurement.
{"material": "amorphous Sb₄₃Si₂₀Te₃₇", "nominal_atomic_percent": {"Sb": 43.0, "Si": 20.0, "Te": 37.0}, "how_its_cells_were_made": "A learned potential (a NEP) cooled 6 melts of about 100 atoms (starting temperature 1200 K) at 0.7 K/ps, under 0.3 GPa, and another, PET-MAD, annealed them. VASP, in r²SCAN+rVV10 without spin, then relaxed each glass's atoms and volume at 0 K. The melts were cooled under a load, which was chosen to bring six trial glasses near their measured densities. So fast a quench leaves more disorder than a real glass has, and the composition may really crystallise or unmix.", "cell": "Number 4 of 6. One cell's values scatter about the glass's.", "atoms_in_the_cell": {"Sb": 44, "Si": 20, "Te": 38}, "structure": {"method": "A learned potential's quench, last relaxed in r²SCAN+rVV10 by our DFT code.", "cubic_cell_side_angstrom": 15.005, "positions_angstrom": {"Sb": [[7.68, 2.79, 13.3], [10.7, 10.67, 1.09], [13.38, 7.36, 5.91], [11.24, 13.86, 9.96], [5.04, 0.08, 4.35], [4.57, 10.66, 5.47], [14.52, 11.26, 14.44], [6.43, 12.17, 1.24], [4.89, 2.05, 13.77], [10.0, 8.98, 7.19], [11.12, 6.56, 14.08], [0.56, 8.94, 7.07], [2.47, 1.59, 6.74], [12.71, 8.74, 0.2], [6.3, 5.72, 12.03], [8.85, 6.41, 10.74], [5.83, 7.99, 8.55], [11.88, 7.08, 8.37], [13.98, 13.07, 10.46], [12.72, 0.14, 7.78], [11.33, 2.64, 7.55], [1.36, 4.93, 9.39], [11.59, 1.25, 12.67], [2.3, 5.31, 12.13], [5.07, 1.62, 1.6], [9.09, 2.37, 9.4], [7.86, 4.87, 8.46], [10.68, 3.69, 11.43], [10.72, 11.17, 11.86], [14.03, 7.9, 2.66], [7.44, 11.16, 5.59], [7.01, 7.5, 14.65], [11.15, 13.68, 5.83], [7.64, 12.58, 8.13], [13.49, 12.15, 5.07], [7.6, 13.74, 4.23], [9.12, 6.17, 1.16], [4.61, 6.45, 0.89], [2.01, 13.95, 10.13], [14.28, 11.47, 7.95], [3.91, 5.51, 8.19], [10.47, 11.91, 7.97], [4.79, 3.37, 6.52], [14.66, 3.7, 3.78]], "Si": [[10.09, 2.08, 1.34], [3.78, 12.32, 1.29], [12.93, 0.49, 3.02], [4.68, 8.68, 2.24], [4.72, 8.21, 4.52], [5.66, 5.31, 2.97], [6.41, 12.87, 13.68], [8.45, 3.66, 0.69], [6.83, 3.39, 2.37], [3.29, 11.09, 12.99], [3.93, 4.51, 4.31], [4.76, 14.46, 13.19], [9.15, 0.6, 13.43], [12.58, 4.73, 0.27], [3.09, 13.11, 14.16], [2.94, 10.12, 1.63], [14.83, 5.06, 14.65], [6.72, 9.53, 1.37], [11.98, 2.47, 14.98], [14.49, 10.95, 11.85]], "Te": [[1.76, 12.89, 7.47], [14.46, 0.99, 4.95], [1.89, 10.58, 10.93], [14.58, 4.65, 6.44], [6.8, 6.77, 4.73], [1.61, 1.69, 9.41], [2.69, 6.68, 5.05], [12.72, 9.26, 11.12], [12.26, 5.11, 2.78], [8.77, 9.35, 2.85], [10.75, 1.64, 3.73], [1.03, 6.13, 1.62], [4.85, 14.31, 10.67], [9.92, 5.94, 6.62], [5.2, 3.81, 10.12], [8.11, 0.02, 6.77], [12.04, 12.66, 13.87], [0.23, 7.53, 9.45], [2.22, 9.25, 14.37], [4.56, 7.74, 11.06], [4.16, 10.22, 8.2], [14.84, 6.66, 12.71], [2.85, 13.62, 3.24], [14.08, 1.58, 1.05], [2.74, 2.92, 2.7], [7.71, 2.75, 4.59], [8.34, 13.6, 12.13], [5.74, 10.71, 12.46], [9.21, 9.79, 13.84], [1.09, 3.12, 13.59], [11.87, 9.87, 4.73], [0.94, 10.15, 3.16], [9.12, 14.82, 0.8], [0.75, 13.87, 13.81], [13.1, 13.1, 2.36], [12.84, 3.86, 9.59], [4.49, 14.63, 7.11], [8.38, 9.05, 9.77]]}}, "density": {"method": "The volume that VASP's r²SCAN+rVV10 gave after the learned potential's quench.", "known_error": "It was about 4% under the measured density in 32 chalcogenide glasses and films.", "g_per_cm3": 5.29}, "thermal_conductivity": {"method": "Calculated by the harmonic theory of Allen and Feldman, in r²SCAN+rVV10 without spin, by our plane-wave PAW DFT code. That relaxed the cell's atoms again at its volume, to 0.003 eV/Å, and found its force constants by perturbation theory, at 300 eV and Γ. They were interpolated to 4×4×4 wavevectors, with the long-ranged forces of the Born charges. A mode's diffusivity sums its couplings to the others by the heat flux, and we gave that sum's delta function a Gaussian's standard deviation of 0.32 meV, which is four spacings of the lower half of the modes. The modes have Bose–Einstein statistics, and the structure is frozen at every temperature. Anharmonicity, the long free paths of sound waves, any electrons' heat and a film's interfaces are left out.", "known_error": "It usually reads low, and it failed its check on changes. For about 35 chalcogenide glasses and films at room temperature, it gave a median of about 0.75 of the measured value, and 0.6 to 1.15 for eight in ten. Most bulk selenides read about 0.7, as did Ge₂Sb₂Te₅, the best-measured film, while one laboratory's films and two Te-rich glasses mostly read high. It followed the changes among bulk Ge–Ga–Se glasses, but among like tellurides it did worse than assuming none. Other temperatures are unchecked, and many such glasses soften or crystallise below 600 K.", "at_300_k_w_per_m_k": 0.136, "along_x_y_and_z_at_300_k_w_per_m_k": [0.136, 0.147, 0.124], "by_temperature_w_per_m_k": {"100 K": 0.127, "150 K": 0.132, "200 K": 0.134, "250 K": 0.135, "300 K": 0.136, "400 K": 0.136, "500 K": 0.136, "600 K": 0.137}}, "dielectric_response": {"method": "Perturbation theory in r²SCAN+rVV10 by our DFT code, on one shifted k-point, with the ions' part from the harmonic modes at Γ. One soft mode can dominate that part in a cell.", "known_error": "These weren't checked against measurements, and defect levels in a quenched cell's gap can inflate them. In 99 chalcogenide cells the electronic constant was a median 6% above that of a method in VASP, and the static one 9%. In this cell, the program warned that the k-points may be too few for this response.", "electronic_dielectric_constant": 18.0, "static_dielectric_constant": 28.3, "mean_born_charges_e": {"Sb": 1.11, "Si": 0.95, "Te": -1.78}}, "run_times": ["r²SCAN+rVV10 relaxation, perturbation theory with a field and Allen–Feldman sums in our DFT code (102 atoms): 2,871 s on 16 vCPUs (AMD EPYC)."]}